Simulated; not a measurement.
{"formula": "IrTa(PO4)3", "space_group": "P1", "property": "refractive index and optical absorption", "method": {"name": "r²SCAN by independent particles, moved to HSE06's gap, without excitons, local fields, phonons or spin–orbit coupling", "program": "dft", "known_error": "We have no test on magnets, and in our tests on 54 other crystals with direct gaps over 1.2 eV, it missed the refractive index measured below the gap by 3% on average."}, "notes": ["Spin–orbit coupling, which is left out, may change the gap and this spectrum.", "The onsets share the error of HSE06's gap. In our one test on a magnet of a 4d or 5d metal HSE06's gap was about 2 eV wider than the measured one, and in 44 magnetic insulators of 3d metals it missed by 0.7 eV on average.", "Coordinates of k are in the reciprocal axes of the conventional cell.", "The remaining notes are on the crystal's structure and ground state.", "The magnetic orders were compared without spin–orbit coupling, which is strong on Ir, and can change which is lowest.", "r²SCAN can choose the wrong magnetic order, or give one to a crystal that really has none."], "caution": "Some of these results are doubtful; see the notes after them.", "structure": {"cell": {"a": 8.419, "b": 8.425, "c": 8.858, "alpha": 61.61, "beta": 61.73, "gamma": 60.17}, "sites": [["Ir", "1a", 0, 0, 0], ["Ir", "1a", 0.496, 0.4962, 0.5128], ["Ta", "1a", 0.2155, 0.2123, 0.3587], ["Ta", "1a", 0.7098, 0.7076, 0.8758], ["P", "1a", 0.1148, 0.8123, 0.6957], ["P", "1a", 0.3146, 0.6114, 0.1933], ["P", "1a", 0.3784, 0.1136, 0.6955], ["P", "1a", 0.6116, 0.8832, 0.1934], ["P", "1a", 0.8145, 0.3767, 0.6947], ["P", "1a", 0.885, 0.3138, 0.1916], ["O", "1a", 0.0863, 0.2434, 0.2083], ["O", "1a", 0.1386, 0.8337, 0.8458], ["O", "1a", 0.155, 0.9752, 0.5192], ["O", "1a", 0.17, 0.8149, 0.1572], ["O", "1a", 0.1846, 0.1389, 0.8445], ["O", "1a", 0.2465, 0.4615, 0.212], ["O", "1a", 0.2479, 0.6146, 0.6799], ["O", "1a", 0.337, 0.5561, 0.3752], ["O", "1a", 0.3541, 0.1523, 0.5185], ["O", "1a", 0.4574, 0.2517, 0.6752], ["O", "1a", 0.4646, 0.0841, 0.2086], ["O", "1a", 0.5078, 0.5925, 0.0406], ["O", "1a", 0.5293, 0.9082, 0.7413], ["O", "1a", 0.5465, 0.7397, 0.3736], ["O", "1a", 0.5964, 0.8617, 0.0383], ["O", "1a", 0.616, 0.4565, 0.6755], ["O", "1a", 0.739, 0.3387, 0.3697], ["O", "1a", 0.8163, 0.8578, 0.1611], ["O", "1a", 0.8218, 0.5305, 0.7383], ["O", "1a", 0.8282, 0.1852, 0.8471], ["O", "1a", 0.8618, 0.1698, 0.1525], ["O", "1a", 0.8666, 0.5053, 0.0353], ["O", "1a", 0.9076, 0.8252, 0.7396], ["O", "1a", 0.9777, 0.3502, 0.5193]], "relaxed_in": "r²SCAN", "starting_structure": "a guess, made by putting other elements into another crystal's structure, and relaxing or resizing it with learned potentials"}, "values": {"refractive_index_at_long_wavelengths": 1.9, "electronic_permittivity": 3.61, "refractive_index_at_589_nm": 1.51, "refractive_index_at_589_nm_by_polarisation": {"at 34° from c": 1.41, "at 58° from c": 1.49, "at 23° from a": 1.61}, "birefringence_at_long_wavelengths": 0.044, "birefringence_at_589_nm": 0.198, "abbe_number": null, "onset_of_direct_absorption_at_1_per_μm_eV": 1.69, "onset_above_band_gap_eV": 0.02, "onset_of_direct_absorption_at_10_per_μm_eV": 1.92, "direct_absorption_at_589_nm_per_μm": 4.0, "efficiency_of_an_ideal_solar_cell_0.5_μm_thick_by_direct_absorption_percent": 14.7}, "ground_state": {"method": "r²SCAN", "program": "dft", "energy_above_hull_meV_per_atom": 6, "magnetic_order": "ferromagnetic", "kind_of_order_is_decided_in_this_method": false}, "notes_on_the_results": {"notes": ["Every transition is moved up by 1.29 eV, which makes the least direct gap 1.69 eV, as in HSE06. That is also its band gap, to within 0.02 eV.", "The transition across r²SCAN's least direct gap, at a point near k = (−0.19, 0.12, 0.26), is forbidden or nearly so: its Kane energy 2|p|²/m is under 0.01 eV. No transition at that point up to 3.0 eV higher has a mean Kane energy of 1 eV.", "The polarisations' onsets lie close together: their spread, from where one reaches 1 per μm to where all do, is 0.04 eV.", "Up to 9 eV, the mean ε₂, smoothed, has peaks of 1.8 at 1.9 eV, 1.7 at 4.4 eV and 3.6 at 6.7 eV.", "Light of 589 nm lies above the direct gap, so the index there is the real part of a complex one, which we haven't tested and which can change fast with the wavelength. The mean index doesn't rise from 656 nm to 486, where it is 1.98 and 1.85, so it has no Abbe number.", "Sunlight (AM1.5G) offers 23.3 mA/cm² above the band gap of 1.67 eV, of which a film 500 nm thick on a mirror, with no reflection at its front, absorbs 11.8. With only the radiative loss of a perfect absorber with that gap, a film's efficiency would be 14.7%. That is as uncertain as the absorption near the edge.", "The shift exceeds the gap that it corrects, so the strength of the absorption near the edge is uncertain. Where that absorption is strong, the index is uncertain too, even at long wavelengths. In a magnet one shift for all transitions is crude, and those within an ion's own shell, which colour many such crystals, are missing. If p, d or f levels of Ir form a band edge, spin–orbit coupling mixes them, which can brighten a weak or forbidden transition, though not one that parity forbids.", "HSE06 can hold up moments and open a false gap in a compound of a 4d or 5d metal that is really a metal, as many ruthenates and molybdates are.", "The remaining notes are on the crystal's structure and ground state.", "The crystal's structure is within 0.1 Å of space group R3.", "The crystal's relaxation began in space group R3c with 34 atoms in the primitive cell, and didn't keep that symmetry.", "The magnetic order is undecided, since the lowest states are too close to rank with confidence.", "The gap depends on the order: in r²SCAN and on the same k-points, another state, with opposed spins and no net moment, has a gap that is 0.08 eV wider.", "Without a U, the gap in r²SCAN of a compound with moments on an open d shell can be several times too narrow."]}, "run_times": {"this_property": ["HSE06 single point with band energies (34 atoms, 3×3×3 k-mesh, bands at 10 k-points, spin-polarised): 2.8 min on 32 vCPUs (AMD EPYC).", "r²SCAN single point with independent-particle optics, 2 runs (34 atoms, 108 k-points, spin-polarised): 4.9 min (1 k-point for the optics, 59 empty bands) and 72 min (119 empty bands) on 16 vCPUs (AMD EPYC).", "Together these used 22 vCPU-hours."]}}